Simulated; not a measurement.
{"film": "amorphous In–Ga–Zn oxide (In:Ga:Zn = 1:4:1)", "defect": "one added F", "series": "Added F atoms in amorphous In–Ga–Zn oxide (In:Ga:Zn = 1:4:1), from site to site", "method": "Plane-wave PAW DFT in our DFT code, at the one k-point (¼, ¼, ¼) and at the film's own fixed lattice. r²SCAN found the structures, with the middle of a smooth cutoff at 330 eV in the searches and then at 540 eV. HSE06, DD-PBE0 and HISS are single points at those structures, at 510 eV. DD-PBE0 has 1/ε∞ = 0.294 of exact exchange, by the film's calculated ε∞, and HISS is a double range-separated hybrid. An even number of electrons was relaxed without spin, and then tested for a lower magnetic state in r²SCAN, but not in the hybrids. \"HSE06, relaxed\" is no single point, but has each structure converged again in HSE06. At each charge DFT relaxed starting structures about the site. Where a first round of those gave a form of the wanted sort, with an even number of electrons, a learned potential proposed more. The lowest form of that sort was taken, which needn't be the lowest in the cell. Where hops were searched, it then settled, step by step, into any lower minimum that it reaches with its charge kept, either over less than 0.2 eV or, if that minimum is no hop away, by a way no higher than its lowest hop. The film wasn't annealed about it. Only the ion F⁻ was searched, between the film's atoms or in the place of an O that it pushes out. The first starts lay within about 3.5 Å of the chosen O, and were followed wherever they relaxed to. A formation energy has the Fermi level at the same method's conduction edge, counts F from ½F₂ at rest, and has Kumagai and Oba's correction for a charge's images. The edges are from a 2×2×2 mesh through Γ. Electrons that spread over more than a quarter of the atoms are the band's, and give no value. Atoms' charges and spins, lengths and harmonic wavenumbers are r²SCAN's, the last with all but the defect's own atoms held. A free energy adds the ideal gases, those atoms' modes and an O₂'s spin states, less the chosen O's three modes for each O of the film that those atoms include or replace, and no other change in the film's vibrations or edges. To see whether the glass itself had relaxed, each of r²SCAN's forms was undone and relaxed, which can miss a gain. A form one hop away wasn't, and may include one. It's the end of a hop that was recorded, and others may end lower. In, Ga and Zn count as bonded to O, F or N within 2.65, 2.35 and 2.5 Å, and to Cl within 0.35 more. Two anions are bonded within 2.1 Å, or 2.3 with Cl. A metal's count of O leaves out an added O₂. Its bond to O is broken or made if it passes that length by 0.15 Å on both sides. Coordinates are in Å from the middle of the defect's anions, or from the O that has most of a lone hole, as are a form's distances to the chosen site and to other forms. The film's change leaves out any atom that is added or taken out, with its bonds.", "film's_making": "The film is modelled by 8 cubic, periodic and stoichiometric cells of 174 atoms, with no surface and no hydrogen of their own. A learned potential cooled each from a melt, at 10 K/ps from 1,900 to 700 K, at no pressure. r²SCAN relaxed the cells to zero pressure, though a cube keeps a shear stress of about 1 GPa, and aged them: it put a vacancy (neutral, and +2) or a proton at each O, or a hydride beside each metal atom, relaxed, undid that and relaxed again, and kept any form that was over 0.04 eV lower with no O–O or metal–metal bond. A wider search can still find lower ones. A sputtered or ALD film isn't made so, and its structure may differ.", "known_errors": "At 30 sites of ten such defects in three compositions, r²SCAN's search was repeated with up to twice the starts and other random shakes. Of their 55 forms, 51 kept their energy within 0.05 eV. The other four differed by 0.3 to 0.5 eV (20 to 35% of r²SCAN's mean gap), two each way, so a search can miss a lower form. In cells four times as large, relaxed again in r²SCAN at the lower cutoff and with no new search, 55 formation energies moved by 0.13 eV, and 39 levels by 0.12 (root mean squares; both about 9% of that gap). Those of charged added O, of two holes and of two trapped electrons moved by up to 0.5. At the same structures, 16 r²SCAN levels differed in VASP by 0.04 eV, and 47 formation energies by 0.08 (root mean squares; 3 and 6% of that gap).", "lab_check": "No energy or level of this defect in an amorphous film was compared with a measurement, so those and their trends with composition are unchecked. In crystals, the enthalpies of making ZnF₂ and GaF₃ from their metals' oxides and F₂, with O₂ given off, were compared with measured ones, at 298 K and with r²SCAN's harmonic modes. HSE06's were 2.5% off (0.05 eV for each F; a root mean square), within our bar of 0.2 eV, r²SCAN's and DD-PBE0's 3%, and HISS's 6%. HSE06's gap of amorphous InGaZnO₄ is 21% under measured ones, and DD-PBE0's and HISS's are 8 to 9% over.", "cell": {"atoms": "In12 Ga48 Zn12 O102", "side_Å": 12.87, "film's_density_g/cm³": 5.53}, "site": "cell 4, site 108, an O that was chosen at random, apart from its cell's others", "cell's_gap_eV": {"r²SCAN": 1.89, "HSE06": 3.02, "DD-PBE0": 4.16, "HISS": 3.99, "HSE06, relaxed": 3.07}, "calculated_static_permittivity_in_the_correction": 11.9, "charges": [{"charge": "−1", "starting_structures": "45", "it_is": "a fluoride ion", "its_anions": [{"atom": "F", "its_metals_(and_how_many_O_each_has)": "Ga at 1.90 Å (5 O), Zn at 2.01 Å (4 O)", "Bader_charge_e": -0.8}], "from_the_chosen_site_Å": 4.75, "film's_change": {"furthest_move": "O by 0.73 Å", "move_over_0.5_Å": "2 O", "bonds_broken": "2 Ga–O"}, "atoms_within_3.5_Å_xyz": "F 0.00 0.00 0.00; Ga 1.58 -0.45 -0.96; Zn -0.44 -0.78 1.80; O -2.27 0.52 -1.10; O 0.65 0.45 -2.51; O 2.28 1.40 -0.40; O 0.70 0.75 2.52; O 2.52 -0.92 0.62; O 0.97 -2.20 -1.51; Ga -1.09 1.06 -2.41; O -0.26 -2.62 1.17; Ga -2.49 1.41 0.45; O -2.30 0.11 1.76; O -1.12 2.68 0.96; Ga -0.24 -3.17 -0.63; In 0.98 3.11 -0.58; In 2.83 0.99 1.65; O -0.68 2.86 -1.80; O -2.03 -2.69 -0.87; Ga -0.12 2.40 2.54", "its_own_atoms'_wavenumbers_cm⁻¹": [451, 326, 188], "formation_energy_eV": {"r²SCAN": -3.23, "HSE06": -3.28, "DD-PBE0": -3.85, "HISS": -4.01, "HSE06, relaxed": -3.3}, "of_which_the_images'_correction_in_r²SCAN_eV": 0.12, "to_add_for_a_free_energy_eV": {"against": "1 bar of F₂", "100 °C": 0.34}}], "note_on_the_runs": "A run of rough relaxations has up to four, with the time of all and the steps of the longest.", "run_times": ["rough r²SCAN relaxations of a search, in our DFT code, 13 runs (174 to 175 atoms): 184 to 1,590 s each on 4 vCPUs (AMD EPYC, Intel Xeon).", "relaxations with a learned potential, and not DFT (175 atoms): 4 s on one shared H100.", "r²SCAN relaxation and single point, in our DFT code (175 atoms): 206 s on 8 vCPUs (AMD EPYC).", "single points in HSE06, DD-PBE0, HISS, with the search for lower states, in our DFT code (175 atoms): 74 s on one H100.", "HSE06 relaxation and single point, in our DFT code (175 atoms): 28 s on one H100.", "r²SCAN force constants by finite differences, in our DFT code, 2 runs (174 to 175 atoms): 188 to 210 s each on 8 vCPUs (AMD EPYC).", "the molecule F₂ in each method, with its modes, in our DFT code (2 atoms): 341 s on 8 vCPUs (Intel Xeon).", "rough r²SCAN relaxations of a search, in our DFT code (174 atoms): 8 s on one H200.", "r²SCAN relaxation and single point, in our DFT code (174 atoms): 13 s on one H200.", "single points in HSE06, DD-PBE0, HISS, with the search for lower states, in our DFT code (174 atoms): 36 s on one H200.", "HSE06 relaxation and single point, in our DFT code (174 atoms): 19 s on one H200.", "single points in r²SCAN, HSE06, DD-PBE0, HISS, with the search for lower states, in our DFT code (174 atoms): 114 s on one H200.", "single points in HSE06, with the search for lower states, in our DFT code (174 atoms): 37 s on one H200."]}